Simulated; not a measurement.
{"formula": "Mg3CoAl3Ge2", "space_group": "P-62m", "property": "orbital make-up of the electronic states", "method": {"name": "r²SCAN, with Löwdin's projections of the states", "program": "our DFT code", "known_error": "In our tests on 61 crystals, our DFT code and VASP agreed within 0.05 eV on a centre and 1 point on a share nine times in ten, but another choice of orbitals often changes a share by 10 to 60% of itself, and typically moves a centre by 0.1 eV, or by 0.3 for an early metal's d and 0.7 for a metal's p."}, "notes": ["Our DFT code projects the states on free atoms' orbitals, made orthogonal by Löwdin's method, and our own script averages over energy, so counts and shares are approximate.", "A shell's centre is the mean energy of the middle 80% of its filled states, over all its element's atoms, and its marks are the means around their 10% and 90% points. Its count includes its share of the bonds, so a formally empty shell has one too.", "Energies are from the Fermi level, and states are counted down to −12 eV, or −17 for Al 3p, Ge 4s and Ge 4p. A shell may have gaps between its marks, so its centre is a mean and needn't be a level. Weight in a distant band can pull a mark far out, and the centre too.", "Densities of states are of both spins, and are converged to about 5%, except beside narrow peaks and in dips. Those at the Fermi level are averaged over about 0.1 eV, so beside a steep edge they take in its tail.", "The rest of the states lies in shells that aren't named, such as most elements' outer s, or in no orbital, as between the atoms. Most metals' empty p shells aren't projected on, so their neighbours' counts and shares take in part of that weight.", "The remaining notes are on the crystal's structure and ground state.", "r²SCAN puts the magnetic metals Cr, Fe and Co too low in energy beside many of their compounds, so one that has been made can seem unstable, most of all where that element is among its competing phases."], "values": {"filled_shells": {"Co 3d": {"electrons_per_atom": 8.2, "centre_eV": -1.47, "lower_mark_eV": -2.8, "upper_mark_eV": -0.7}, "Al 3p": {"electrons_per_atom": 2.4, "centre_eV": -3.76, "lower_mark_eV": -8.6, "upper_mark_eV": -0.9}, "Ge 4s": {"electrons_per_atom": 1.5, "centre_eV": -8.56, "lower_mark_eV": -10.6, "upper_mark_eV": -3.2}, "Ge 4p": {"electrons_per_atom": 3.6, "centre_eV": -2.93, "lower_mark_eV": -6.2, "upper_mark_eV": -0.6}}, "states_at_the_fermi_level_per_eV_per_atom": 0.22, "mean_states_per_eV_per_atom_in_ranges_from_the_fermi_level": {"−1.5 to 0 eV": 0.67, "−0.3 to 0 eV": 0.29, "0 to 0.3 eV": 0.19, "0 to 1.5 eV": 0.25}, "shares_at_the_fermi_level_percent": {"Ge 4p": 44, "Al 3p": 23, "Co 3d": 16, "Ge 4s": 1, "the rest": 16}, "states_at_the_fermi_level_per_eV_per_atom_of_its_element": {"Co 3d": 0.31, "Al 3p": 0.15, "Ge 4s": 0.012, "Ge 4p": 0.43}}, "structure": {"cell": {"a": 6.944, "c": 3.594}, "sites": [["Mg", "3f", 0.3852, 0, 0], ["Co", "1a", 0, 0, 0], ["Al", "3g", 0.764, 0, 0.5], ["Ge", "2d", "1/3", "2/3", 0.5]], "relaxed_in": "r²SCAN", "starting_structure": "a calculated one from the Alexandria database"}, "ground_state": {"method": "r²SCAN", "program": "our DFT code", "energy_above_hull_meV_per_atom": 125, "magnetic_order": "none"}, "notes_on_the_results": {"notes": ["Within 1.5 eV of the Fermi level the density of states, per eV and atom and averaged over about 0.1 eV, is highest (1.10) at −1.45 eV. It stays above half of that from −2.23 to −0.68 eV, which reaches beyond those 1.5 eV. Within 1.5 eV of the Fermi level it is lowest (0.11) at +0.60 eV."]}, "run_times": {"this_property": ["Our DFT code, r²SCAN single point with density of states (9 atoms, 360 k-points, 2,178-point k-mesh for the density of states): 74 s on 4 vCPUs (Intel Xeon)."]}}